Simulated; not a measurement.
{"series": "β-Hydride elimination from iBu in In(iBu)Z2, in the gas", "what_changes": "the ligand Z, which stays", "about": "These values are gathered from the members' own records, and the series may have further members that aren't given here. A pair of members is compared in the methods that have both. The methods disagree on it if two put it in opposite orders, each by more than any stated margin, and it's otherwise too close to tell if one is within that margin. Signs are counted likewise. A percentage is null where the mean size is within the margin. Agreement between methods doesn't show that they're right.", "quantities": [{"quantity": "the reaction's enthalpy at 298 K, in kJ/mol", "methods_and_checks": ["Single points, in Gaussian bases, on PBE0-D3(BJ) structures, with shared vibrational and spin–orbit terms. CCSD(T) is in a triple-zeta basis, with MP2's correction to quadruple zeta. A member may never have been made. The check that follows covers only the members that are marked as within it. On 16 measured enthalpies of reductive elimination (of H2, CH4, SiH4 or a halogen, mostly from groups 13 and 14), ωB97M-V is off by a mean of 11 kJ/mol (3.7%), and passes the marks that were set beforehand."], "members": [{"member": "InH2(iBu) (Z = H)", "ωB97M-V": 82.9, "PBE0-D3(BJ)": 91.7, "r²SCAN-D4": 83.0, "ωB97M(2)": 86.6, "CCSD(T)": 86.5}, {"member": "InMe2(iBu) (Z = Me)", "ωB97M-V": 83.7, "PBE0-D3(BJ)": 91.7, "r²SCAN-D4": 83.4, "ωB97M(2)": 87.4, "CCSD(T)": 87.6}, {"member": "In(iBu)3 (Z = iBu, isobutyl)", "ωB97M-V": 83.2, "PBE0-D3(BJ)": 90.3, "r²SCAN-D4": 82.9, "ωB97M(2)": 86.3, "CCSD(T)": 86.2}, {"member": "In(iBu)Cl2 (Z = Cl)", "ωB97M-V": 100.9, "PBE0-D3(BJ)": 111.2, "r²SCAN-D4": 102.8, "ωB97M(2)": 105.5, "CCSD(T)": 105.3}], "agreement": {"margin": 4.0, "all methods": {"on_each_member's_sign": {"agree": 4, "disagree": 0}, "on_each_pair's_order": {"agree": 3, "disagree": 0, "too_close_to_tell": 3}}, "PBE0-D3(BJ) against ωB97M-V": {"on_each_member's_sign": {"agree": 4, "disagree": 0}, "on_each_pair's_order": {"agree": 3, "disagree": 0, "too_close_to_tell": 3}, "mean_difference": 8.55, "mean_absolute_difference_as_percent_of_the_mean_size": 9.8, "mean_absolute_difference_in_changes_between_members_as_percent_of_their_mean_size": 19.1}, "r²SCAN-D4 against ωB97M-V": {"on_each_member's_sign": {"agree": 4, "disagree": 0}, "on_each_pair's_order": {"agree": 3, "disagree": 0, "too_close_to_tell": 3}, "mean_difference": 0.35, "mean_absolute_difference_as_percent_of_the_mean_size": 0.7, "mean_absolute_difference_in_changes_between_members_as_percent_of_their_mean_size": 12.8}, "ωB97M(2) against ωB97M-V": {"on_each_member's_sign": {"agree": 4, "disagree": 0}, "on_each_pair's_order": {"agree": 3, "disagree": 0, "too_close_to_tell": 3}, "mean_difference": 3.77, "mean_absolute_difference_as_percent_of_the_mean_size": 4.3, "mean_absolute_difference_in_changes_between_members_as_percent_of_their_mean_size": 8.3}, "CCSD(T) against ωB97M-V": {"on_each_member's_sign": {"agree": 4, "disagree": 0}, "on_each_pair's_order": {"agree": 3, "disagree": 0, "too_close_to_tell": 3}, "mean_difference": 3.72, "mean_absolute_difference_as_percent_of_the_mean_size": 4.2, "mean_absolute_difference_in_changes_between_members_as_percent_of_their_mean_size": 8.3}}}, {"quantity": "the saddle point's enthalpy over the separate reactants at 298 K, in kJ/mol", "methods_and_checks": ["Single points, in Gaussian bases, on PBE0-D3(BJ) structures, with shared vibrational and spin–orbit terms. CCSD(T) is in a triple-zeta basis, with MP2's correction to quadruple zeta. A member may never have been made. The check that follows covers only the members that are marked as within it. A check on 9 measured activation energies (of β-hydride elimination from alkyls of B, Al and Ga, and of the decay of SiH4, Si2H6 and GeH4) missed its marks, as only 5 gave a saddle in PBE0. With ωB97M-V added for such saddles, 9 of the same cases give one, and ωB97M-V is off by a mean of 10 kJ/mol (6.3%), and most on Si2H6, whose saddle lies under its products. Its changes between like molecules are 83% off, and too few are clear for a verdict."], "members": [{"member": "InH2(iBu) (Z = H)", "ωB97M-V": 126.5, "PBE0-D3(BJ)": 121.8, "r²SCAN-D4": 107.2, "ωB97M(2)": 125.9, "CCSD(T)": 127.1}, {"member": "InMe2(iBu) (Z = Me)", "ωB97M-V": 133.5, "PBE0-D3(BJ)": 128.5, "r²SCAN-D4": 114.6, "ωB97M(2)": 132.6, "CCSD(T)": 133.1}, {"member": "In(iBu)3 (Z = iBu, isobutyl)", "ωB97M-V": 125.8, "PBE0-D3(BJ)": 120.2, "r²SCAN-D4": 107.0, "ωB97M(2)": 125.2, "CCSD(T)": 125.9}], "agreement": {"margin": 4.0, "all methods": {"on_each_member's_sign": {"agree": 3, "disagree": 0}, "on_each_pair's_order": {"agree": 2, "disagree": 0, "too_close_to_tell": 1}}, "PBE0-D3(BJ) against ωB97M-V": {"on_each_member's_sign": {"agree": 3, "disagree": 0}, "on_each_pair's_order": {"agree": 2, "disagree": 0, "too_close_to_tell": 1}, "mean_difference": -5.1, "mean_absolute_difference_as_percent_of_the_mean_size": 4.0, "mean_absolute_difference_in_changes_between_members_as_percent_of_their_mean_size": 11.7}, "r²SCAN-D4 against ωB97M-V": {"on_each_member's_sign": {"agree": 3, "disagree": 0}, "on_each_pair's_order": {"agree": 2, "disagree": 0, "too_close_to_tell": 1}, "mean_difference": -19.0, "mean_absolute_difference_as_percent_of_the_mean_size": 14.8, "mean_absolute_difference_in_changes_between_members_as_percent_of_their_mean_size": 6.5}, "ωB97M(2) against ωB97M-V": {"on_each_member's_sign": {"agree": 3, "disagree": 0}, "on_each_pair's_order": {"agree": 2, "disagree": 0, "too_close_to_tell": 1}, "mean_difference": -0.7, "mean_absolute_difference_as_percent_of_the_mean_size": 0.5, "mean_absolute_difference_in_changes_between_members_as_percent_of_their_mean_size": 3.9}, "CCSD(T) against ωB97M-V": {"on_each_member's_sign": {"agree": 3, "disagree": 0}, "on_each_pair's_order": {"agree": 2, "disagree": 0, "too_close_to_tell": 1}, "mean_difference": 0.1, "mean_absolute_difference_as_percent_of_the_mean_size": 0.3, "mean_absolute_difference_in_changes_between_members_as_percent_of_their_mean_size": 13.0}}}]}